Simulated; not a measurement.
{"formula": "WFeB4", "space_group": "P-6m2", "property": "relaxed structure and formation energy", "method": {"name": "r²SCAN", "program": "dft", "known_error": "On magnetic metals in our tests, it missed measured formation enthalpies by 0.08 eV per atom and volumes by 2% on average. Its competing phases and elements may have used any of our builds. Put on one zero, their energies agreed within 0.13 meV per atom in nine of ten, but about one magnetic run in fifty ended in another state."}, "notes": ["A learned potential took the relaxation's first steps, and DFT finished it. No distortion of lower symmetry was looked for, except any that an order of spins or orbitals brings, so the crystal may be unstable against one.", "The values with spin–orbit coupling rest on a further run, with no atom moved and the spins started along c. All the others leave it out.", "The hull is built from a list of measured and predicted phases of these elements, in the same method. Most of those were relaxed by a learned potential and then loosely by DFT, which in a few left the potential's cell as it was.", "In our tests the cohesive energies of 22 transition metals missed by 0.4 eV per atom on average, and a compound carries its elements' errors in proportion.", "The states at the Fermi level are averaged over about 0.1 eV.", "A label such as B1 counts that element's sites, in the structure's order.", "The formation energy is relative to bcc W, ferromagnetic bcc Fe and α-rhombohedral B.", "Our list of phases has no other structure of this formula, so none was compared.", "r²SCAN puts the magnetic metals Cr, Fe and Co too low in energy beside many of their compounds, so one that has been made can seem unstable, most of all where that element is among its competing phases. In our tests, the formation energies of CoSb, Co₂P, Zr₂Co, HfCo₂, FeGe, FeSi and Cr₃Si lay about 0.1 to 0.2 eV per atom above measured ones, but those of Pt's alloys with Cr or Fe (CrPt₃, FePt, FePt₃ and Fe₃Pt) lay about as far below.", "r²SCAN can give a metal moments that are too large, or that the real one lacks, and can choose the wrong order."], "values": {"formation_energy_eV_per_atom": -0.184, "energy_above_hull_meV_per_atom": 113, "cohesive_energy_eV_per_atom": 6.42, "band_gap_eV": 0.0, "states_at_fermi_level_per_eV_per_atom": 0.22, "unenhanced_sommerfeld_coefficient_mJ_per_K2_per_mol_of_atoms": 0.52, "density_g_per_cm3": 8.97, "volume_Å3_per_atom": 8.73, "magnetic_order": "antiferromagnetic", "kind_of_order_is_decided_in_this_method": true, "net_moment_μB_per_formula_unit": 0.0, "formation_energy_with_spin_orbit_eV_per_atom": -0.177, "band_gap_with_spin_orbit_eV": 0.0, "states_at_fermi_level_with_spin_orbit_per_eV_per_atom": 0.23, "dimensions_of_bonding": 3, "is_polar": false, "nearest_neighbours_Å": {"B–B": 1.79, "Fe–B": 2.03, "W–B": 2.25}, "neighbours": {"W": "8 B (2 at 2.25 and 6 at 2.31 Å) and 6 W at 2.89 Å", "Fe": "8 B (2 at 2.03 and 6 at 2.16 Å) and 6 Fe at 2.89 Å", "B1": "3 B at 1.79 Å, 3 Fe at 2.16 Å and 1 W at 2.25 Å", "B2": "3 B at 1.79 Å, 1 Fe at 2.03 Å and 3 W at 2.31 Å"}, "shortest_distances_of_other_pairs_Å": {"W–Fe": 3.99}, "lowest_mixture_of_other_formulas": [{"formula": "WB3", "space_group": "R-3m", "share_of_atoms": 0.667, "formation_energy_eV_per_atom": -0.312, "structure_is_by_analogy": true}, {"formula": "FeB", "space_group": "Cmcm", "share_of_atoms": 0.333, "formation_energy_eV_per_atom": -0.265, "structure_is_from": "the Materials Project"}], "energy_above_that_mixture_meV_per_atom": 113}, "structure": {"cell": {"a": 2.887, "c": 7.256}, "sites": [["W", "1a", 0, 0, 0], ["Fe", "1d", "1/3", "2/3", 0.5], ["B", "2g", 0, 0, 0.31], ["B", "2h", "1/3", "2/3", 0.2202]], "relaxed_in": "r²SCAN", "before_relaxation": {"source": "a guess, made by putting other elements into another crystal's structure, and relaxing or resizing it with learned potentials", "space_group": "P-6m2", "cell": {"a": 2.872, "c": 7.224}, "sites": [["W", "1a", 0, 0, 0], ["Fe", "1d", "1/3", "2/3", 0.5], ["B", "2g", 0, 0, 0.3157], ["B", "2h", "1/3", "2/3", 0.2198]]}}, "notes_on_the_results": {"notes": ["The relaxed crystal is itself among the listed phases, one built by analogy with a form of WOsB₄.", "It has no gap, as the valence and conduction bands overlap, by at least 0.54 eV.", "With spin–orbit coupling it has no gap, as the valence and conduction bands overlap by at least 0.64 eV. Without it there is none, as they overlap by at least 0.54 eV. The two overlaps come from different k-points, so a change in them needn't all be the coupling's."]}, "run_times": {"relaxation_and_ground_state": ["The learned potential PET-OMat, first guess at the structure, which DFT may not use (6 atoms): 14 s on 4 vCPUs (AMD EPYC).", "r²SCAN single point, 9 runs: from 5 s (6 atoms, 256 k-points, spin-polarised) to 15 s (6 atoms, 2,023 k-points, spin-polarised) on 4 vCPUs (AMD EPYC), summing to 94 s.", "r²SCAN single point, 8 runs (spin-polarised): from 9 s (12 atoms, 588 k-points, light settings) to 29 s (24 atoms, 288 k-points, light settings) on 16 vCPUs (AMD EPYC), summing to 2.1 min.", "r²SCAN relaxation (6 atoms, 845 k-points, spin-polarised, 7 steps): 12 s on 4 vCPUs (AMD EPYC).", "r²SCAN relaxation, 3 runs (spin-polarised, 6 steps): from 12 s (6 atoms, 2,023 k-points) to 29 s (12 atoms, 1,156 k-points) on 16 vCPUs (AMD EPYC), summing to 60 s.", "r²SCAN single point with band energies, 4 runs (12 atoms, 1,156 k-points, spin-polarised): from 13 s (bands at 17 k-points) to 27 s (bands at 506 k-points) on 16 vCPUs (AMD EPYC), summing to 76 s.", "r²SCAN single point with density of states (12 atoms, 200 k-points, 1,600-point k-mesh for the density of states, spin-polarised): 15 s on 16 vCPUs (AMD EPYC).", "r²SCAN+SOC single point with density of states (12 atoms, 200 k-points, 1,600-point k-mesh for the density of states): 19 s on 16 vCPUs (AMD EPYC).", "r²SCAN+SOC single point with band energies (12 atoms, 200 k-points, bands at 10 k-points): 13 s on 16 vCPUs (AMD EPYC).", "Together these used 90 vCPU-minutes."]}}